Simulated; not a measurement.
{"formula": "MgGaMoO4", "space_group": "Imma", "property": "electric field gradients and quadrupole couplings", "method": {"name": "r²SCAN+U (U = 2.7 eV on Mo)", "program": "dft", "known_error": "In our tests on 74 crystals, none a known magnet or with a U, 83 quadrupole couplings lay typically 10% from the measured ones, but small ones can be far off, and in four salts with nearly degenerate d orbitals Fe's Mössbauer splittings were mostly 1.6 to 3 times too large."}, "notes": ["The gradients are for atoms at rest. Vzz is the tensor's principal value of largest size. A coupling is the size of eQVzz/h, for the isotope's tabulated quadrupole moment Q (Stone, IAEA, INDC(NDS)-0833, 2021). A site's number counts its element's sites in the structure's order.", "The gradients are those of the magnetic state, whose order, uneven filling of the orbitals or slight distortion can give a site a gradient or an asymmetry that the structure's symmetry forbids. Where it makes a site's atoms differ, the largest is given. An NQR line leaves out the hyperfine field of that order, which would split it.", "The remaining notes are on the crystal's structure and ground state.", "The gap in r²SCAN+U may be too narrow, but a U on Mo or W can also open a gap in a crystal that is really a metal.", "r²SCAN+U can choose the wrong magnetic order, or give one to a crystal that really has none."], "caution": "The crystal's structure or ground state is in some doubt; see the notes after the results.", "values": {"sites": {"Mg": {"Vzz_1e21_V_per_m2": 0.91, "asymmetry": 0.21, "isotope": "25Mg", "quadrupole_coupling_size_MHz": 4.4, "highest_NQR_line_MHz": 1.31}, "Ga": {"Vzz_1e21_V_per_m2": 2.01, "asymmetry": 0.06, "Vzz_axis": "along b", "isotope": "69Ga", "quadrupole_coupling_size_MHz": 8.3, "highest_NQR_line_MHz": 4.15}, "Mo": {"Vzz_1e21_V_per_m2": 4.57, "asymmetry": 0.62, "isotope": "95Mo", "quadrupole_coupling_size_MHz": 2.43, "highest_NQR_line_MHz": 0.686}, "O1": {"Vzz_1e21_V_per_m2": 6.49, "asymmetry": 0.57, "isotope": "17O", "quadrupole_coupling_size_MHz": 4.01, "highest_NQR_line_MHz": 1.14}, "O2": {"Vzz_1e21_V_per_m2": 7.42, "asymmetry": 0.36, "isotope": "17O", "quadrupole_coupling_size_MHz": 4.59, "highest_NQR_line_MHz": 1.34}}}, "structure": {"cell": {"a": 5.904, "b": 6.056, "c": 8.593}, "sites": [["Mg", "4a", 0, 0, 0], ["Ga", "4e", 0, 0.25, 0.62], ["Mo", "4c", 0.25, 0.25, 0.25], ["O", "8h", 0, 0.004, 0.7541], ["O", "8i", 0.2413, 0.25, 0.0038]], "relaxed_in": "r²SCAN+U (U = 2.7 eV on Mo)", "starting_structure": "a calculated one from the Alexandria database"}, "ground_state": {"method": "r²SCAN+U", "program": "dft", "energy_above_hull_meV_per_atom": 0, "magnetic_order": "antiferromagnetic"}, "notes_on_the_results": {"notes": ["By Löwdin's projections, Ga's p orbital along the axis of Vzz holds 0.43 electrons, and the two across it 0.43 each on average. These counts move charge from anions to cations, so they compare only between sites with like neighbours, and to about 0.03 electron. In our tests an imbalance of under 0.2 electron followed the gradient poorly.", "The remaining notes are on the crystal's structure and ground state.", "A U works against bonds between atoms of Mo or W, and favours moments in their place. In this crystal, atoms of Mo or W have moments, and their polyhedra share edges or faces. Not all such neighbours really bond. But if these do, their moments, their couplings and the gap may be false, and a form with shorter bonds may be more stable. An oxide may also seem much more stable than it is: of 36 with such moments, the U lowered the energy above the hull in 28, and by over 100 meV per atom in 11."]}, "run_times": {"this_property": ["r²SCAN+U single point with electric field gradients (28 atoms, 120 k-points, spin-polarised): 31 s on 16 vCPUs (AMD EPYC).", "r²SCAN+U single point (28 atoms, 120 k-points, spin-polarised): 43 s on 16 vCPUs (AMD EPYC).", "Together these used 20 vCPU-minutes."]}}